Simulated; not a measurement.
{"formula": "LiAgFeBr5", "space_group": "C2/c", "property": "band gap", "method": {"name": "HSE06, without phonons or spin–orbit coupling", "program": "dft", "known_error": "In our tests on 44 magnetic insulators of 3d metals, HSE06 missed the measured gap, mostly an edge of absorption, by 0.7 eV on average, and was usually too wide."}, "notes": ["Whether the gap is direct is judged in the zone of the magnetic cell, which is twice as large as the crystal's primitive cell and folds its bands.", "Excitations within a partly filled d shell can absorb light far below this gap.", "The remaining notes are on the crystal's structure and ground state.", "r²SCAN+U+rVV10 can choose the wrong magnetic order, or give one to a crystal that really has none."], "values": {"band_gap_eV": 2.51, "gap_type": "indirect", "least_direct_gap_eV": 2.55, "sizes_of_the_largest_moments_within_atomic_spheres_μB": {"Fe": 3.9, "Br": 0.14}}, "structure": {"cell": {"a": 9.827, "b": 10.573, "c": 9.385, "beta": 113.32}, "sites": [["Li", "4a", 0, 0, 0], ["Ag", "4e", 0, 0.3467, 0.25], ["Fe", "4e", 0, 0.6624, 0.25], ["Br", "4e", 0, 0.1027, 0.25], ["Br", "8f", 0.138, 0.2126, 0.6508], ["Br", "8f", 0.1665, 0.4663, 0.9506]], "relaxed_in": "r²SCAN+U+rVV10 (U = 2.5 eV on Fe)", "starting_structure": "a calculated one from the Alexandria database"}, "ground_state": {"method": "r²SCAN+U+rVV10", "program": "dft", "energy_above_hull_meV_per_atom": 76, "band_gap_eV": 1.66, "magnetic_order": "antiferromagnetic"}, "run_times": {"this_property": ["HSE06 single point with band energies (32 atoms, 8 k-points, bands at 7 k-points, spin-polarised): 79 s on 32 vCPUs (Intel Xeon)."]}}